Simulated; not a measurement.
{"formula": "CoInAs", "space_group": "Pmn2_1", "property": "electric field gradients and quadrupole couplings", "method": {"name": "r²SCAN", "program": "dft", "known_error": "In our tests on 74 crystals, 83 quadrupole couplings of various elements lay typically 10% from the measured ones, and within 25% four times in five, though small ones can be far off."}, "notes": ["The gradients are for atoms at rest. Vzz is the tensor's principal value of largest size. A coupling is the size of eQVzz/h, for the isotope's tabulated quadrupole moment Q (Stone, IAEA, INDC(NDS)-0833, 2021).", "Spin–orbit coupling is left out, which can move the gradients at and beside In. In our tests it moved some heavy elements' by next to nothing, and Bi's in Bi₂Se₃ by over half.", "The remaining notes are on the crystal's structure and ground state.", "r²SCAN puts the magnetic metals Cr, Fe and Co too low in energy beside many of their compounds, so one that has been made can seem unstable, most of all where that element is among its competing phases."], "caution": "Some of these results are doubtful; see the notes after them.", "structure": {"cell": {"a": 3.381, "b": 5.503, "c": 6.124}, "sites": [["Co", "2a", 0, 0.1878, 0], ["In", "2a", 0, 0.5357, 0.2812], ["As", "2a", 0, 0.9621, 0.6947]], "relaxed_in": "r²SCAN", "starting_structure": "a calculated one from the Alexandria database"}, "values": {"sites": {"Co": {"Vzz_1e21_V_per_m2": 0.94, "asymmetry": 0.34, "isotope": "59Co", "quadrupole_coupling_size_MHz": 9.5, "highest_NQR_line_MHz": 2.01}, "In": {"Vzz_1e21_V_per_m2": -25.7, "asymmetry": 0.99, "isotope": "115In", "quadrupole_coupling_size_MHz": 481, "highest_NQR_line_MHz": 73.3}, "As": {"Vzz_1e21_V_per_m2": 24.8, "asymmetry": 0.49, "Vzz_axis": "at 88° to its shortest bond (to Co)", "isotope": "75As", "quadrupole_coupling_size_MHz": 186, "highest_NQR_line_MHz": 96.9}}}, "ground_state": {"method": "r²SCAN", "program": "dft", "energy_above_hull_meV_per_atom": 206, "magnetic_order": "none"}, "notes_on_the_results": {"notes": ["By Löwdin's projections, As's p orbital along the axis of Vzz holds 1.01 electrons, and the two across it 1.21 each on average. These counts move charge from anions to cations, so they compare only between sites with like neighbours, and to about 0.03 electron. In our tests such counts followed large changes of a gradient, but not always those of about 10%.", "At Co and In, a coarser mesh of k-points may change the gradient by up to a quarter, or by 0.04 × 10²¹ V/m² where it is small.", "Where the asymmetry is near 1, Vzz's sign and axis say little."]}, "run_times": {"this_property": ["r²SCAN single point with electric field gradients (6 atoms, 3,520 k-points): 22 s on 16 vCPUs (AMD EPYC).", "r²SCAN single point with electric field gradients (6 atoms, 1,664 k-points): 2.0 min on 4 vCPUs (Intel Xeon).", "r²SCAN single point (6 atoms, 770 k-points): 60 s on 4 vCPUs (Intel Xeon).", "Together these used 18 vCPU-minutes."]}}